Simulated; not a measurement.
{"formula": "Ti2VNi2Al5", "space_group": "P4/mbm", "property": "magnetic ground state among collinear orders", "method": {"name": "r²SCAN", "program": "dft", "known_error": "On metals of V to Ni other than oxides and halides in our tests, it told rightly whether a magnet has a net moment or is an antiferromagnet in 82 of 96, made strong magnets' net moments 14% too large on average, and gave moments to 13 of 22 that have no magnetic order. Its competing phases and elements may have used any of our builds. Put on one zero, their energies agreed within 0.13 meV per atom in nine of ten, but about one magnetic run in fifty ended in another state."}, "notes": ["The moments are spins alone, and a site's is that within a sphere whose radius is about 0.4 of its atom's shortest bond.", "Plain r²SCAN's moments in the antiferromagnetic metals that we tested were about right where the measured ones are large, but 1 to 2 μB too high where those are about 2 μB or less. Plain r²SCAN also gives moments, small or large, to many metals that have no magnetic order."], "caution": "Some of these results are doubtful; see the notes after them.", "structure": {"cell": {"a": 8.668, "c": 3.846}, "sites": [["Ti", "4g", 0.1775, 0.6775, 0], ["V", "2a", 0, 0, 0], ["Ni", "4g", 0.3811, 0.8811, 0], ["Al", "2c", 0, 0.5, 0.5], ["Al", "8j", 0.0672, 0.2087, 0.5]], "relaxed_in": "r²SCAN", "starting_structure": "a calculated one from the Alexandria database"}, "values": {"magnetic_order": "antiferromagnetic", "kind_of_order_is_decided_in_this_method": true, "net_moment_μB_per_formula_unit": 0.0, "site_moments_μB": {"Ti": [0.58, -0.58], "V": [1.73, -1.73], "Ni": [0.12, -0.12]}, "list_of_orders": [{"order": "the ground state's order (spins opposed in all of the Ti–V pairs at 3.17 Å, all of the V–V pairs at 3.86 Å, all of the Ti–Ti pairs at 5.79 Å and none of the V–V pairs at 6.08 Å)", "energy_meV_per_magnetic_atom": -108}, {"order": "spins opposed in all of the Ti–V pairs at 3.17 Å, all of the V–V pairs at 3.86 Å and half at 6.08 Å (0.5 μB on only half of the Ti and 1.4 μB on V)", "energy_meV_per_magnetic_atom": -65}, {"order": "spins opposed in all of the V–V pairs at 3.86 Å and all at 6.08 Å (no moment on Ti and 1.2 μB on V)", "energy_meV_per_magnetic_atom": -26}, {"order": "parallel spins (no moment on Ti and 0.4 μB on V)", "energy_meV_per_magnetic_atom": 0}]}, "ground_state": {"method": "r²SCAN", "program": "dft", "energy_above_hull_meV_per_atom": 91}, "notes_on_the_results": {"notes": ["By their coarse meshes of k-points, the list's energies can be several meV off.", "Spins are opposed in all of the V–V pairs at 3.85 Å. The spins form alternating (001) layers, 3.8 Å apart.", "This is the lowest state found from eight collinear starts. The list's distances and energies, per V, are from rougher runs with fewer k-points, on the structure relaxed from parallel spins. With the two compared states relaxed and with the full k-points, this state lies 127 meV per V below parallel spins. The list leaves out further states, from −23 up."]}}